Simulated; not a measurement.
{"formula": "In3GaP4", "space_group": "P-43m", "property": "point defect", "of": {"defect": "Ga on In's site"}, "method": {"name": "HSE06 supercell at one k-point, with the atoms held where r²SCAN left them after a search in PBEsol, and corrected for its size", "program": "VASP 6.6.1, with our DFT code for the band gap and the permittivities, and pydefect 0.10.1 for the correction", "known_error": "This sort of defect wasn't checked systematically, but donors' levels deeper than 0.1 eV were 0.3 eV from measured ones on average, and anion vacancies' 0.5 eV."}, "notes": ["VASP then ran HSE06 on one of the defect's structures and on the perfect cell, with the atoms held. Those are the states that were stable in r²SCAN or might become so, and the hybrid hasn't tested any other charge. The valence-band top is the perfect cell's highest level, moved by r²SCAN's step from its k-point to the true top, and the gap of 1.6 eV is HSE06's by our DFT code.", "An electron that might trap itself beside it wasn't sought. Only the nearest neighbours are listed, so longer bonds may be left out.", "The remaining notes are on the crystal's structure and ground state.", "The gap in r²SCAN is typically 20 to 30% too narrow, by our tests."], "structure": {"cell": {"a": 5.792}, "sites": [["In", "3c", 0, 0.5, 0.5], ["Ga", "1a", 0, 0, 0], ["P", "4e", 0.2388, 0.2388, 0.2388]], "relaxed_in": "r²SCAN", "starting_structure": "a calculated one from the Alexandria database"}, "values": {"host_band_gap_eV": 1.57, "stable_charges": [0], "transition_levels": []}, "ground_state": {"method": "r²SCAN", "program": "our DFT code", "energy_above_hull_meV_per_atom": 19, "magnetic_order": "none"}, "notes_on_the_results": {"notes": ["Charges from +2 to −2 were calculated, in a supercell of 48 atoms whose images lie 10.0 Å apart. There, at one mean-value k-point, away from Γ, VASP relaxed 14 defect structures with PBEsol, and then, with r²SCAN, the best at each charge that the defect held. A relaxation stops, often at its first step in the second functional, once it is predicted to gain under 4 meV more in the first or 8 meV in the second, and that gain is counted. One that runs out of steps may have up to 50 meV left. The size correction (after Kumagai and Oba) uses a static permittivity of 12.5.", "The defect is neutral at every Fermi level, with no level found in the gap. No positive state was found to be stable in the gap. No negative state was found to be stable in the gap.", "Counting from the valence-band top, the study from r²SCAN's energies, in the same gap, has no level in the gap.", "At a charge of 0, it has 4 P at 2.39 Å, where In had 4 P at 2.55 Å."]}, "run_times": {"this_property": ["Our DFT code, r²SCAN single point (8 atoms, 54 k-points): 4 s on 4 vCPUs (Intel Xeon 6975P-C).", "Our DFT code, HSE06 single point with band energies (8 atoms, 5×5×5 k-mesh, bands at 2 k-points): 37 s on 16 vCPUs (AMD EPYC).", "Our DFT code, r²SCAN single point with band energies (8 atoms, 5×5×5 k-mesh, bands at 4 k-points): 7 s on 4 vCPUs (AMD EPYC).", "Our DFT code, r²SCAN DFPT Γ-point phonons, permittivity and Born charges with their ground state (8 atoms, 108 k-points, 500-point k-mesh for the density and further k-points of its own for the field's response): 28 s on 16 vCPUs (AMD EPYC).", "pydefect, finite-size charge corrections, 13 runs: 2 s each on 4 vCPUs (AMD EPYC), summing to 26 s.", "Its runs, timed or not, include those on the perfect crystal, and the semilocal search for the defect's structures."]}}